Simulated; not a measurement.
{"formula": "LuCuSn", "space_group": "P6_3/mmc", "property": "orbital make-up of the electronic states", "method": {"name": "r²SCAN, with Löwdin's projections of the states", "program": "our DFT code", "known_error": "In our tests on 61 crystals, our DFT code and VASP agreed within 0.05 eV on a centre and 1 point on a share nine times in ten, but another choice of orbitals often changes a share by 10 to 60% of itself, and typically moves a centre by 0.1 eV, or by 0.3 for an early metal's d and 0.7 for a metal's p."}, "notes": ["Our DFT code projects the states on free atoms' orbitals, made orthogonal by Löwdin's method, and our own script averages over energy, so counts and shares are approximate.", "A shell's centre is the mean energy of the middle 80% of its filled states, over all its element's atoms, and its marks are the means around their 10% and 90% points. Its count includes its share of the bonds, so a formally empty shell has one too.", "Energies are from the Fermi level, and states are counted down to −12 eV, or −17 for Lu 5d, Sn 5s and Sn 5p. A shell may have gaps between its marks, so its centre is a mean and needn't be a level. Weight in a distant band can pull a mark far out, and the centre too.", "Densities of states are of both spins, and are converged to about 5%, except beside narrow peaks and in dips. Those at the Fermi level are averaged over about 0.1 eV, so beside a steep edge they take in its tail.", "The rest of the states lies in shells that aren't named, such as most elements' outer s, or in no orbital, as between the atoms. Most metals' empty p shells aren't projected on, so their neighbours' counts and shares take in part of that weight.", "The d shell of Lu is wide enough to take in part of the neighbours' states, so its weight in the filled states and at the Fermi level can be too high.", "r²SCAN puts Lu's filled 4f levels too high, so their centre is too shallow.", "These states are calculated without spin–orbit coupling, which would split Lu 4f and Sn 5p.", "The remaining notes are on the crystal's structure and ground state.", "A real form can lie above another if it is made at high pressure or temperature. DFT can also misrank two forms, as r²SCAN puts rutile above anatase, and hcp Co above bcc."], "values": {"filled_shells": {"Lu 5d": {"electrons_per_atom": 2.2, "centre_eV": -2.75, "lower_mark_eV": -7.4, "upper_mark_eV": -0.4}, "Lu 4f": {"electrons_per_atom": 14.0, "centre_eV": -5.42, "lower_mark_eV": -5.5, "upper_mark_eV": -5.4}, "Cu 3d": {"electrons_per_atom": 9.7, "centre_eV": -3.33, "lower_mark_eV": -4.0, "upper_mark_eV": -2.5}, "Sn 5s": {"electrons_per_atom": 1.3, "centre_eV": -8.16, "lower_mark_eV": -9.4, "upper_mark_eV": -4.2}, "Sn 5p": {"electrons_per_atom": 3.3, "centre_eV": -2.87, "lower_mark_eV": -5.2, "upper_mark_eV": -0.8}}, "states_at_the_fermi_level_per_eV_per_atom": 0.31, "mean_states_per_eV_per_atom_in_ranges_from_the_fermi_level": {"−1.5 to 0 eV": 0.47, "−0.3 to 0 eV": 0.29, "0 to 0.3 eV": 0.31, "0 to 1.5 eV": 0.37}, "shares_at_the_fermi_level_percent": {"Lu 5d": 61, "Sn 5p": 19, "Cu 3d": 10, "Sn 5s": 1, "the rest": 9}, "states_at_the_fermi_level_per_eV_per_atom_of_its_element": {"Lu 5d": 0.56, "Lu 4f": 0.001, "Cu 3d": 0.096, "Sn 5s": 0.01, "Sn 5p": 0.17}}, "structure": {"cell": {"a": 4.444, "c": 7.197}, "sites": [["Lu", "2a", 0, 0, 0], ["Cu", "2c", "1/3", "2/3", 0.25], ["Sn", "2d", "1/3", "2/3", 0.75]], "relaxed_in": "r²SCAN", "starting_structure": "a calculated one from the Materials Project"}, "ground_state": {"method": "r²SCAN", "program": "our DFT code", "energy_above_hull_meV_per_atom": 90, "magnetic_order": "none"}, "notes_on_the_results": {"notes": ["Within 1.5 eV of the Fermi level the density of states, per eV and atom and averaged over about 0.1 eV, is highest (0.59) at −0.50 eV. Within 1.5 eV of the Fermi level it is lowest (0.29) at −0.15 eV.", "The remaining notes are on the crystal's structure and ground state.", "The crystal lies 90 meV per atom above another structure of this formula, one built by analogy with a form of LuAuSn, in space group F-43m."]}, "run_times": {"this_property": ["Our DFT code, r²SCAN single point with density of states (6 atoms, 405 k-points, 2,601-point k-mesh for the density of states): 36 s on 4 vCPUs (AMD EPYC)."]}}